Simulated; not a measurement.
{"formula": "CoPtF6", "space_group": "R-3", "property": "magnetic ground state among collinear orders", "method": {"name": "r²SCAN+U (U = 2.3 eV on Co)", "program": "dft", "known_error": "On oxides and halides with a U in our tests, it told rightly whether a magnet has a net moment or is an antiferromagnet in 158 of 184, missed measured ordered moments by 0.3 μB on average, and gave an order to 10 of 11 that really have none."}, "notes": ["The moments are spins alone, and a site's is that within a sphere whose radius is about 0.4 of its atom's shortest bond.", "The values with spin–orbit coupling rest on a further run, with no atom moved and the spins started along c. All the others leave it out.", "In our tests on five chlorides and bromides, the gap in r²SCAN with a U was up to 1.5 eV too narrow. We have tested no fluoride, whose gap may be several eV too narrow."], "caution": "Some of these results are doubtful; see the notes after them.", "values": {"magnetic_order": "ferromagnetic", "kind_of_order_is_decided_in_this_method": true, "net_moment_μB_per_formula_unit": 3.0, "magnetisation_T": 0.35, "site_moments_μB": {"Co": 2.64}, "with_spin_orbit": {"sizes_of_spin_moments_μB": {"Co": 2.64}, "net_spin_moment_μB_per_formula_unit": 2.99}, "without_it_on_the_same_k_points": {"sizes_of_spin_moments_μB": {"Co": 2.64}, "net_spin_moment_μB_per_formula_unit": 3.0}, "list_of_orders": [{"order": "parallel spins", "energy_meV_per_magnetic_atom": 0}, {"order": "spins opposed in 2/3 of the Co–Co pairs at 5.00 Å and 2/3 at 5.40 Å", "energy_meV_per_magnetic_atom": 0.8}, {"order": "spins opposed in none of the Co–Co pairs at 5.00 Å and half at 5.40 Å", "energy_meV_per_magnetic_atom": 1.2}, {"order": "spins opposed in 2/3 of the Co–Co pairs at 5.00 Å and 1/3 at 5.40 Å", "energy_meV_per_magnetic_atom": 2.2}]}, "structure": {"cell": {"a": 4.995, "c": 13.691}, "sites": [["Co", "3a", 0, 0, 0], ["Pt", "3b", 0, 0, 0.5], ["F", "18f", 0.0087, 0.354, 0.2487]], "relaxed_in": "r²SCAN+U (U = 2.3 eV on Co)", "starting_structure": "a measured one from the Crystallography Open Database"}, "ground_state": {"method": "r²SCAN+U", "program": "dft", "energy_above_hull_meV_per_atom": 0}, "notes_on_the_results": {"notes": ["By their coarse meshes of k-points, the list's energies can be several meV off.", "This is the lowest state found from six collinear starts. The list's distances and energies, per Co, are from rougher runs with fewer k-points, on the structure relaxed from parallel spins. With the full k-points, and relaxed only where that promised a gain, the best other state lies 0.8 meV per Co higher. The list leaves out further states, from +2.3 up.", "The electrons with a U may settle in several states, and this is the lowest that a search found in this cell."]}}